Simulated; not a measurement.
{"formula": "BaSeO4", "space_group": "Pnma", "property": "point defect", "of": {"defect": "Ba vacancy"}, "method": {"name": "r²SCAN supercell at one k-point, searched from several starting structures in PBEsol, corrected for its size, and set against HSE06's band edges", "program": "VASP 6.6.1, with our DFT code for the band edges and the permittivity, and pydefect 0.10.1 for the correction", "known_error": "This sort of defect wasn't checked systematically, but donors' levels deeper than 0.1 eV were 0.4 eV from measured ones on average, and anion vacancies' 0.6 eV; formation energies were 0.5 eV off for Schottky and Frenkel pairs, nearly all in halides, and a like calculation of neutral oxygen vacancies was 0.8 eV off."}, "notes": ["Charges from +4 to −2 were calculated, in a supercell of 96 atoms whose images lie 11.7 Å apart. There, at one mean-value k-point, away from Γ, VASP relaxed 67 defect structures with PBEsol, and then, with r²SCAN, the best at each charge that the defect held. A relaxation stops, often at its first step in the second functional, once it is predicted to gain under 4 meV more in the first or 8 meV in the second, and that gain is counted. One that runs out of steps may have up to 50 meV left. The size correction (after Kumagai and Oba) uses a static permittivity of 9 to 34 by axis.", "Only the nearest neighbours are listed, so longer bonds may be left out.", "The remaining notes are on the crystal's structure and ground state.", "The gap in r²SCAN is typically 20 to 30% too narrow, by our tests."], "caution": "Some of these results are doubtful; see the notes after them.", "structure": {"cell": {"a": 9.043, "b": 5.694, "c": 7.383}, "sites": [["Ba", "4c", 0.1819, 0.25, 0.1583], ["Se", "4c", 0.0649, 0.25, 0.6847], ["O", "4c", 0.2022, 0.25, 0.5388], ["O", "4c", 0.4018, 0.25, 0.911], ["O", "8d", 0.0808, 0.0158, 0.8157]], "relaxed_in": "r²SCAN", "starting_structure": "a measured one from the Crystallography Open Database"}, "values": {"stable_charges": null, "transition_levels": null, "formation_energy_with_fermi_level_at_valence_band_top_eV": null, "formation_energy_with_fermi_level_in_mid_gap_eV": null}, "ground_state": {"method": "r²SCAN", "program": "our DFT code", "energy_above_hull_meV_per_atom": 0, "magnetic_order": "none"}, "notes_on_the_results": {"notes": ["The band edges are HSE06's, by our DFT code, 6.2 eV apart. Aligned by the mean electrostatic potential, HSE06's valence-band top lies 0.84 eV below r²SCAN's, and its conduction-band bottom 0.48 eV above r²SCAN's, whose gap is 4.83 eV with the supercell's settings. Unless it is said below, a deep level stays put while those edges move, so its depth changes by that edge's shift.", "The defect's levels aren't settled, since at a charge of +3, +2 and 0 a run didn't finish or didn't settle, and at a charge of +4 the whole cell rearranged. Started from the same rearrangement, the perfect supercell falls by 0.11 eV in PBEsol, so at the search's rough settings the crystal itself isn't stable.", "The study goes on without counting those runs of the defect, so none of the numbers below is settled. Started from the distortion around one of the defect's states, the perfect supercell falls by 0.11 eV in PBEsol, and each state's energy may hold a gain of that kind. As the Fermi level rises through the gap, the defect's charge goes from +2 to −1, then −2. (+2/−1) isn't settled: at a charge of +1, its electron might trap itself in so polar a crystal, and no distortion that would trap it was calculated. Whatever that state's energy, the charges +2 and 0 cross 1.17 eV above the valence-band top and 4.98 eV below the conduction-band bottom. (−1/−2) lies 1.80 eV above the valence-band top and 4.35 eV below the conduction-band bottom: its hole traps itself on a pair of O that were 2.68 Å apart. That comes from the closed shell's own orbital, counted from the band edge, which avoids the self-interaction that spreads such a carrier. This level moves with that edge, so HSE06's shift is no part of its depth.", "At a charge of −2, its 10 nearest O (at first 2.70 to 3.16 Å away) move about 0.15 Å outwards. At a charge of +2, one O atom nearby moves 2.0 Å, and then has 2 O at 1.44 Å, while one other O atom moves 1.1 Å towards the site. At a charge of −1 the defect has the trapped hole. It is shared by two O, which close from 2.68 to 2.39 Å and hold 62% and 32% of its orbital.", "Formation energy, not settled: 2.08 eV with the Fermi level in mid-gap (3.04 eV at the valence-band top and −4.07 eV at the conduction-band bottom), with a chemical potential, counted from the element at 0 K, of −7.01 eV for Ba, in equilibrium with solid BaSeO₃ from the Materials Project and solid BaSe₂O₅ from the Materials Project. By these energies the crystal can't form from O₂ at 1000 K and 1 bar (−1.10 eV for O), so the growth that needs the least of that gas is taken, whether or not it is the best. Under the conditions that favour it least, it costs 2.41 eV more. Where the energy is below zero, the defect would form until it had moved the Fermi level.", "At a charge of −1 the defect can capture an electron from the conduction-band bottom, which frees 4.35 eV. Its luminescence isn't settled, since its levels aren't, so these numbers are only for information. The atoms then move, by 6.2 amu^½ Å in mass-weighted distance, and give 1.56 eV to phonons, so the emission peaks at 2.79 eV. Of that relaxation, 0.41 eV is the correction for the cell's size, mostly for the ions' polarisation beyond it. The motion and its forces are only those within the cell. By the forces that set off that motion, the phonons' mean energy is 54 meV, and so the Huang–Rhys factor is 29. That makes the band 0.68 eV wide at half its height in the cold, and 0.77 eV at 300 K. The two states' parabolas cross 1.2 eV up, which is the classical barrier to capture without light. Any error in HSE06's gap passes into these energies.", "At a charge of +4, +3, +2, +1 and 0 at least one starting structure didn't settle, or rearranged the whole cell, and is left out. At a charge of 0 or above, the vacancy's holes can bond the anions around it in many ways. So further starting structures brought those anions together, or moved one towards the empty site. The most promising new structures, if any, were also relaxed in r²SCAN, and count where it finds them clearly lower. A still lower one isn't ruled out.", "These further numbers aren't settled. A state at a charge of +4 isn't counted, since the whole cell rearranged. A state at a charge of +1 isn't counted, since this method can't put a further, loosely held hole on the same footing as the trapped first one. If they are counted, then by r²SCAN's own states, at +4, +3, +2, +1, 0, −1 and −2, without the trapped one, (+4/+2) lies 0.79 eV above the valence-band top, and the metastable (+2/+1) lies 2.25 eV above the valence-band top. A carrier in a wide orbital is counted from its band edge there, and moves with it from r²SCAN to HSE06. The energy of so spread a hole depends on the cell. At its one k-point, the perfect crystal's highest filled level lies 0.05 eV below the valence-band top. A rearranged cell's energy may include the 0.11 eV that the perfect supercell gains too."]}, "run_times": {"this_property": ["Our DFT code, r²SCAN single point (24 atoms, 24 k-points): 14 s on 4 vCPUs (AMD EPYC).", "Our DFT code, HSE06 single point with band energies (24 atoms, 18 k-points, bands at 3 k-points): 1.9 min on 16 vCPUs (AMD EPYC).", "Our DFT code, r²SCAN single point with band energies (24 atoms, 60 k-points, bands at 4 k-points): 15 s on 4 vCPUs (AMD EPYC).", "Our DFT code, r²SCAN DFPT Γ-point phonons, permittivity and Born charges with their ground state (24 atoms, 24 k-points, further k-points of its own for the field's response): 58 s on 16 vCPUs (AMD EPYC).", "pydefect, finite-size charge corrections, 60 runs: 2 to 6 s each on 4 vCPUs, summing to 3.0 min.", "Its runs, timed or not, include those on the perfect crystal, and any on an element, but not those behind its hull of competing phases."]}}